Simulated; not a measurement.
{"formula": "Sr3Ti2O6", "space_group": "Immm", "property": "Bader charges", "method": {"name": "r²SCAN+U (U = 1.4 eV on Ti), with Bader's analysis of the density", "program": "our DFT code", "known_error": "In our tests on over 100 crystals, our DFT code's and VASP's mean charges of an element differed by 0.01 e in the median, and by about 0.3 e at most, in perchlorates, where our DFT code's match a calculation with all the electrons."}, "notes": ["Sites are numbered by element in the order of the structure's list, and are given only where an element's atoms differ by 0.05 e or more.", "A Bader charge is not an oxidation state: in a salt it's usually smaller, and in an alloy it also counts how the atoms share the space.", "Our own script averages the atoms' charges, and gives any maximum of the density on a bond between two like atoms of a non-metal or metalloid to those atoms.", "Electrons between the atoms, as in an electride, count as an atom's unless the density has a maximum there.", "The remaining notes are on the crystal's structure and ground state.", "r²SCAN+U can choose the wrong magnetic order, or give one to a crystal that really has none.", "A U can give moments to a compound with one d electron that really has none, as it does the metal SrVO₃, and VO₂, whose ions really pair.", "With a U, an order of the d orbitals can distort a crystal far more than it really does."], "caution": "The crystal's structure or ground state is in some doubt; see the notes after the results.", "values": {"mean_charges_e": {"Sr": 1.56, "Ti": 1.9, "O": -1.42}, "charges_of_unlike_sites_e": {"Sr1": 1.52, "Sr2": 1.58}, "mean_basin_volumes_Å3": {"Sr": 16.5, "Ti": 10.3, "O": 14.2}}, "structure": {"cell": {"a": 3.866, "b": 3.98, "c": 20.189}, "sites": [["Sr", "2a", 0, 0, 0], ["Sr", "4i", 0, 0, 0.1837], ["Ti", "4i", 0, 0, 0.4026], ["O", "4i", 0, 0, 0.3052], ["O", "4j", 0.5, 0, 0.0927], ["O", "4j", 0.5, 0, 0.4158]], "relaxed_in": "r²SCAN+U (U = 1.4 eV on Ti)", "starting_structure": "a calculated one from the Alexandria database"}, "ground_state": {"method": "r²SCAN+U", "program": "our DFT code", "energy_above_hull_meV_per_atom": 64, "magnetic_order": "antiferromagnetic"}, "notes_on_the_results": {"notes": ["The remaining notes are on the crystal's structure and ground state.", "The crystal's relaxation began in space group I4/mmm with 11 atoms in the primitive cell, and didn't keep that symmetry.", "The lowest calculated mixture of competing phases rests on the fitted energy of Ti, with which that metal's compounds are usually off by 0.1 eV for each of its atoms, and seldom by over 0.3. Alloys and other metal-rich compounds of Ti are left out in r²SCAN+U, and one of them might lower the mixture.", "Against the structure on which the magnetic orders were first compared, the lowest one's relaxation strains the crystal by up to 1.7% and shifts atoms by up to 0.10 Å.", "The crystal comes out as a metal with its U, which suits insulators: a U favours moments, and an order of charges or orbitals that would open a gap can be missed."]}, "run_times": {"this_property": ["Our DFT code, r²SCAN+U single point with Bader charges (22 atoms, 360 k-points, spin-polarised): 53 s on 16 vCPUs (AMD EPYC)."]}}